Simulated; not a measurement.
{"formula": "YPaS4", "space_group": "C2/m", "property": "lattice thermal conductivity", "of": {"temperature_K": 300}, "method": {"name": "the phonons' Boltzmann equation with three-phonon, four-phonon and isotope scattering, and wave-like tunnelling between branches, on forces from r²SCAN+rVV10", "program": "The DFT code, phono3py 4.13 and FourPhonon 1.3, with our own scripts for the force constants", "known_error": "In our test of r²SCAN+rVV10 near 300 K on 14 crystals of layers or chains, and none of molecules, it was typically a factor of 1.4 from the measured value, and mostly too high."}, "notes": ["The crystal is taken as perfectly ordered, and any mixing of its elements on one kind of site, as in a solid solution, would usually lower the conductivity, and greatly if their masses differ widely.", "The conductivity is a mean over directions, for the perfect lattice as it is at 0 K, whether or not that survives to this temperature.", "The force constants were fitted to the forces in 244 randomly displaced supercells, with Born charges found by perturbation theory with r²SCAN.", "Across weak bonds the value is the least sure: in three layered crystals, other random supercells moved it by 11 to 24%, and the ratio of the best direction to the worst by up to 37%.", "The strongest bonds set the cubic forces' share, which says little of a loosely held atom.", "The carriers' medians are weighted by the heat that each mode carries, and that of the free path needn't be the product of the other two. These medians follow whichever modes still carry the heat, so more scattering can raise them.", "The carriers' speed along a direction is only its part that way, and the figures that name no direction are of the mean.", "Branches are counted from the lowest at each wavevector.", "The phonons' mesh has 2,090 wavevectors, and a listed mode's share of the heat is that of all its equivalent wavevectors together. The modes nearest Γ also stand for the longer waves that the mesh misses, so their shares, and those of the lowest frequencies, depend on the mesh.", "Tunnelling between branches is in the conductivity, and is left out of the shares of the heat and of the medians.", "The grains' walls are taken to scatter every phonon. The values by axis within one grain include tunnelling.", "An element's sites are numbered in the order in which the structure lists them.", "Pa is taken as one isotope, and the defects that radioactive decay leaves in a real crystal, which lower its conductivity, are left out.", "Wavevectors q are in the reciprocal axes of the conventional cell.", "The vibrations are calculated without spin–orbit coupling, which can shift them with such heavy atoms.", "The remaining notes are on the crystal's structure and ground state.", "Few compounds of Pa have been made, so a missing competing phase is likelier than usual.", "The gap in r²SCAN+rVV10 is typically 20 to 30% too narrow, by our tests.", "With spin–orbit coupling a gap in r²SCAN+rVV10 is usually too narrow, so it needn't be nearer the real one than the gap without."], "values": {"conductivity_W_per_m_K": 8.2, "conductivity_by_axis_W_per_m_K": {"a": 3.8, "b": 13, "c": 9.6}, "principal_conductivities_W_per_m_K": [1.7, 9.6, 13], "isotopically_pure_conductivity_W_per_m_K": 8.3, "conductivity_in_100_nm_grains_W_per_m_K": 4.5, "conductivity_by_axis_within_one_100_nm_grain_W_per_m_K": {"a": 2.2, "b": 7.4, "c": 5.1}, "frequency_below_which_heat_is_carried_in_100_nm_grains_cm-1": {"50%": 64, "90%": 138}, "percent_of_heat_by_the_lowest_three_branches_in_100_nm_grains": 53, "lattice_thermal_diffusivity_mm2_per_s": 5.8, "isochoric_heat_capacity_MJ_per_m3_K": 1.41, "heat_carriers": {"median_free_path_nm": 61, "median_speed_km_per_s": 2.7, "median_lifetime_ps": 21, "percent_of_heat_capacity_that_carries_half_the_heat": 1.7}, "heat_carriers_along_the_best_direction": {"median_speed_km_per_s": 2.5, "median_lifetime_ps": 15, "percent_of_heat_capacity_that_carries_half_the_heat": 1.1}, "heat_carriers_along_the_worst_direction": {"median_speed_km_per_s": 1.4, "median_lifetime_ps": 37, "percent_of_heat_capacity_that_carries_half_the_heat": 0.38}, "frequency_below_which_heat_is_carried_cm-1": {"50%": 43, "90%": 121}, "percent_of_heat_by_frequency_cm-1": {"0 to 20": 11, "20 to 40": 36, "40 to 60": 15, "60 to 80": 12, "80 to 100": 8, "100 to 120": 7, "120 to 140": 5, "140 to 160": 2, "over 160": 3}, "percent_of_heat_by_branch": {"1": 13, "2": 22, "3": 32, "4": 20, "5": 7, "6": 2, "7 to 18": 3}, "modes_that_carry_the_most_heat": [{"branch": 3, "at": "q = (0, 1/19, 0)", "equivalent_wavevectors": 2, "frequency_cm-1": 21, "speed_km_per_s": 4.9, "lifetime_ps": 300, "percent_of_heat": 3.6}, {"branch": 3, "at": "q = (1/5, 1/19, 0)", "equivalent_wavevectors": 4, "frequency_cm-1": 23, "speed_km_per_s": 4.5, "lifetime_ps": 130, "percent_of_heat": 2.5}, {"branch": 3, "at": "q = (1/55, 0, 1/11)", "equivalent_wavevectors": 2, "frequency_cm-1": 21, "speed_km_per_s": 4.6, "lifetime_ps": 150, "percent_of_heat": 2.0}, {"branch": 3, "at": "q = (2/11, 1/19, −1/11)", "equivalent_wavevectors": 4, "frequency_cm-1": 30, "speed_km_per_s": 4.7, "lifetime_ps": 80, "percent_of_heat": 1.7}, {"branch": 3, "at": "q = (2/11, 0, −1/11)", "equivalent_wavevectors": 2, "frequency_cm-1": 22, "speed_km_per_s": 4.7, "lifetime_ps": 130, "percent_of_heat": 1.6}, {"branch": 2, "at": "q = (1/55, 1/19, 1/11)", "equivalent_wavevectors": 4, "frequency_cm-1": 18, "speed_km_per_s": 2.9, "lifetime_ps": 190, "percent_of_heat": 1.5}, {"branch": 3, "at": "q = (1/55, 1/19, 1/11)", "equivalent_wavevectors": 4, "frequency_cm-1": 30, "speed_km_per_s": 4.7, "lifetime_ps": 68, "percent_of_heat": 1.4}, {"branch": 2, "at": "q = (2/11, 1/19, −1/11)", "equivalent_wavevectors": 4, "frequency_cm-1": 19, "speed_km_per_s": 2.9, "lifetime_ps": 140, "percent_of_heat": 1.1}], "heat_capacity_weighted_anharmonic_linewidth_percent_of_frequency": 1.2, "cubic_forces_at_classical_thermal_displacements_percent_of_harmonic": 18, "four_phonon_percent_of_heat_carrying_phonons_scattering": 13, "tunnelling_percent_of_conductivity": 1}, "structure": {"cell": {"a": 13.588, "b": 4.046, "c": 6.868, "beta": 121.12}, "sites": [["Y", "2a", 0, 0, 0], ["Pa", "2d", 0, 0.5, 0.5], ["S", "4i", 0.1202, 0, 0.7772], ["S", "4i", 0.3824, 0, 0.7013]], "relaxed_in": "r²SCAN+rVV10", "starting_structure": "a calculated one from the Alexandria database"}, "ground_state": {"method": "r²SCAN+rVV10", "program": "dft", "energy_above_hull_meV_per_atom": 53, "magnetic_order": "none"}, "notes_on_the_results": {"notes": ["The direction of the lowest principal value lies along the normal to b and c.", "The conductivity would be 22% higher without four-phonon scattering, and 2% lower in the relaxation-time approximation.", "Our own correction for the longest sound waves, which phono3py's mesh samples poorly, gives 8% of the conductivity.", "By the fitted force constants, the lowest optical mode at Γ is 56 cm⁻¹, with 49% of its kinetic energy on Y, 29% on Pa and 22% on S (15% on S2); and the lowest mode of the waves that double the cell, at the zone-boundary point q = (1, 0, 0), is 17 cm⁻¹, moving the atoms mostly along c, with 51% of its kinetic energy on Pa, 28% on S (16% on S2 and 13% on S1) and 20% on Y. Under 40 cm⁻¹ the fit can be off by tens of cm⁻¹, and can hide a weak instability. A mode can be low because its atoms are heavy, so these shares needn't show which atom is held most loosely.", "A separate calculation of its harmonic spectrum, by frozen waves, found no imaginary mode at its own wavevectors."]}, "run_times": {"this_property": ["Drawing of randomly displaced supercells: 1 s on 4 vCPUs (Intel Xeon).", "r²SCAN+rVV10 single point, 100 runs: from 5 s (30 atoms, 8 k-points) to 49 s (30 atoms, 32 k-points) on 16 vCPUs, summing to 21 min.", "r²SCAN+rVV10 single point, 148 runs: from 12 s (18 atoms, 12 k-points) to 62 s (24 atoms, 12 k-points) on 4 vCPUs (Intel Xeon), summing to 61 min.", "r²SCAN DFPT permittivity and Born charges with their ground state (6 atoms, 96 k-points, 384-point k-mesh for the field's response in a reduced basis, 896-point k-mesh for the sum of the electric susceptibility): 95 s on 16 vCPUs (Intel Xeon).", "phono3py and FourPhonon, phonon Boltzmann transport with three-phonon scattering and randomly sampled four-phonon processes, after a fit of force constants to given forces (6 atoms, 2,090 three-phonon q-points): 4.9 min on 16 vCPUs (AMD EPYC).", "Together these used 11 vCPU-hours."]}}